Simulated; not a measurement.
{"formula": "Na2TlPuCl6", "space_group": "R3", "property": "effective masses", "method": {"name": "r²SCAN+rVV10 without spin–orbit coupling or phonons, as the bare bands' conductivity masses, averaged over each edge's carriers at 300 K", "program": "The DFT code and BoltzTraP2 26.3.1"}, "notes": ["A carrier's mass is the harmonic mean over directions.", "The distance to the next band is the least at one k-point, among the states within 0.1 eV of the edge.", "The masses are averaged over magnetic domains.", "A density-of-states mass is that of one band with both spins which would hold as many carriers.", "The moments are held in their order, which a real crystal may have lost at 300 K. Another order, even of nearly the same energy, can halve or double a heavy mass.", "Values are capped at 50 mₑ. A heavier mass is only rough, and the interpolation's noise can make it far too light.", "In reality an actinide's 5f bands are much changed by spin–orbit coupling and by correlation, which are left out, so the figures for any edge that is made of them are only a rough guide.", "Coordinates of k are in the reciprocal axes of the conventional cell.", "The remaining notes are on the crystal's structure and ground state.", "A partly filled 5f shell has several states in r²SCAN, and a calculation can end in one that is up to 0.1 eV per atom above the lowest, with another gap and another ranking of the magnetic orders.", "r²SCAN puts the filled 5f levels of plutonium too high and the empty ones too low, so the real gap may be much wider than r²SCAN's, as it was by 1.5 to 2 eV in our tests of three dioxides.", "With spin–orbit coupling a gap in r²SCAN+rVV10 is usually too narrow, so it needn't be nearer the real one than the gap without.", "r²SCAN+rVV10 can choose the wrong magnetic order, or give one to a crystal that really has none."], "caution": "Some of these results are doubtful; see the notes after them.", "values": {"electron_mass_mₑ": "over 50", "electron_masses_by_direction_mₑ": {"in the ab plane": "over 50", "along c": "over 50"}, "electron_density_of_states_mass_mₑ": 22, "effective_density_of_conduction_states_at_300_K_per_cm3": 2.7e+21, "conduction_bottom_at": "zone-boundary point k = (0, 0.5, 1)", "distance_to_the_next_conduction_band_of_its_spin_eV": 0.03, "distance_to_the_conduction_bottom_of_the_other_spin_eV": 1.66, "hole_mass_mₑ": "over 50", "hole_masses_by_direction_mₑ": {"in the ab plane": "over 50", "along c": "over 50"}, "hole_density_of_states_mass_mₑ": 25, "effective_density_of_valence_states_at_300_K_per_cm3": 3.2e+21, "valence_top_at": "zone-boundary point k = (0, 0.5, 1)", "distance_to_the_next_valence_band_of_its_spin_eV": 0.18, "distance_to_the_valence_top_of_the_other_spin_eV": 1.62}, "structure": {"cell": {"a": 7.144, "c": 19.136}, "sites": [["Na", "3a", 0, 0, 0], ["Na", "3a", 0, 0, 0.4844], ["Tl", "3a", 0, 0, 0.2063], ["Pu", "3a", 0, 0, 0.6823], ["Cl", "9b", -0.0086, 0.3354, 0.4169], ["Cl", "9b", 0.0179, 0.597, 0.2544]], "relaxed_in": "r²SCAN+rVV10", "starting_structure": "a calculated one from the Alexandria database"}, "ground_state": {"method": "r²SCAN+rVV10", "program": "dft", "energy_above_hull_meV_per_atom": 56, "magnetic_order": "ferromagnetic", "kind_of_order_is_decided_in_this_method": false}, "notes_on_the_results": {"notes": ["Electrons, whose edge lies at the zone-boundary point k = (0, 0.5, 1): 280 mₑ in the ab plane and 170 along c, with a harmonic mean of 230. Their density-of-states mass, that of one band with both spins which would hold as many carriers as all their valleys do, is 22.4 mₑ. At the edge's own wavevector, the next band of its spin lies 0.04 eV higher. Among the states within 0.1 eV of the edge, that vertical distance falls to about 0.03 eV. The other spin's edge lies about 1.66 eV higher.", "Holes, whose edge lies at the zone-boundary point k = (0, 0.5, 1): 4300 mₑ in the ab plane and 3100 along c, with a harmonic mean of 3800. Their density-of-states mass, that of one band with both spins which would hold as many carriers as all their valleys do, is 25.2 mₑ. At the edge's own wavevector, the next band of its spin lies 0.22 eV lower. Among the states within 0.1 eV of the edge, that vertical distance falls to about 0.18 eV. The other spin's edge lies about 1.62 eV lower.", "HSE06 puts the valence top near k = (0.33, 0, 0.33), so the holes' masses may differ from these.", "The gap of these bands, 1.13 eV, is well under HSE06's, 3.67, so their edges may be other states than the real ones, or have other shapes.", "The remaining notes are on the crystal's structure and ground state.", "The ground state's moments on plutonium are the spins alone, without the orbital moments that spin–orbit coupling brings. The real moments on plutonium, and their order, may be quite different, or they may vanish.", "The magnetic order is undecided, since the lowest states are too close to rank with confidence.", "A distortion to a lower symmetry strains the crystal by up to 0.5% and shifts atoms by up to 0.05 Å, which is averaged out in the structure that is given."], "on_the_method": {"known_error": "We have no test on magnets or on bands as narrow as its electrons' and holes', whose masses depend strongly on the functional, and whose real carriers often hop as small polarons."}}, "run_times": {"this_property": ["r²SCAN+rVV10 single point with band energies, 5 runs (10 atoms, 168 k-points, spin-polarised): from 3.4 min (bands at 40 k-points) to 5.6 min (bands at 112 k-points) on 16 vCPUs (Intel Xeon), summing to 23 min.", "BoltzTraP2, band interpolation and Boltzmann transport (10 atoms, 5 bands, 112 irreducible k-points): 5 s on 4 vCPUs (AMD EPYC).", "Together these used 6.0 vCPU-hours."]}}